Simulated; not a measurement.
{"formula": "GaNbF6", "space_group": "R-3", "property": "relaxed structure and formation energy", "method": {"name": "r²SCAN", "program": "our DFT code", "known_error": "On oxides and halides in our tests, it missed measured formation enthalpies by 0.07 eV per atom and volumes by 1% on average. Its competing phases and elements may have used any of our builds. Put on one zero, their energies agreed within 0.13 meV per atom in nine of ten, but about one magnetic run in fifty ended in another state."}, "notes": ["The hull is built from a list of measured and predicted phases of these elements, in the same method. Most of those were relaxed by a learned potential and then loosely by DFT, which in a few left the potential's cell as it was.", "In our tests the cohesive energies of 22 transition metals missed by 0.4 eV per atom on average, and a compound carries its elements' errors in proportion.", "The formation energy is relative to α-Ga, bcc Nb and F₂ molecules.", "The gap of a halide in r²SCAN is typically 25 to 35% too narrow, by our tests."], "caution": "Some of these results are doubtful; see the notes after them.", "values": {"formation_energy_eV_per_atom": -2.936, "energy_above_hull_meV_per_atom": 74, "cohesive_energy_eV_per_atom": 4.75, "band_gap_eV": 3.49, "gap_is_direct": true, "least_direct_gap_eV": 3.49, "density_g_per_cm3": 3.27, "volume_Å3_per_atom": 17.58, "magnetic_order": "none", "dimensions_of_bonding": 3, "is_polar": false, "nearest_neighbours_Å": {"Nb–F": 1.91, "Ga–F": 2.6}, "neighbours": {"Ga": "6 F at 2.60 Å [GaF₆ octahedron, angles 79 to 101°]", "Nb": "6 F at 1.91 Å [NbF₆ octahedron]", "F": "1 Nb at 1.91 Å and 1 Ga at 2.60 Å (Nb–F–Ga 138°)"}, "lowest_mixture_of_other_formulas": [{"formula": "GaF3", "space_group": "R-3c", "share_of_atoms": 0.5, "formation_energy_eV_per_atom": -2.903, "structure_is_from": "the Materials Project"}, {"formula": "Nb2F5", "space_group": "Im-3m", "share_of_atoms": 0.35, "formation_energy_eV_per_atom": -3.022, "structure_is_from": "the Materials Project"}, {"formula": "NbF5", "space_group": "C2/m", "share_of_atoms": 0.15, "formation_energy_eV_per_atom": -3.339, "structure_is_from": "the Materials Project"}], "energy_above_that_mixture_meV_per_atom": 74}, "structure": {"cell": {"a": 5.301, "c": 17.338}, "sites": [["Ga", "3a", 0, 0, 0], ["Nb", "3b", 0, 0, 0.5], ["F", "18f", -0.0034, 0.2902, 0.5643]], "relaxed_in": "r²SCAN", "before_relaxation": {"source": "a calculated one, made by putting other elements into a structure from the Materials Project or the Crystallography Open Database and relaxing it with the learned potential PET-OMat", "space_group": "R-3", "cell": {"a": 5.972, "c": 16.658}, "sites": [["Ga", "3a", 0, 0, 0], ["Nb", "3b", 0, 0, 0.5], ["F", "18f", 0.0445, 0.2845, 0.5676]]}}, "repeats": [{"of": "relaxation and ground state", "report": ["VASP relaxed GaNbF₆ again in r²SCAN, from our DFT code's structure but with its own starting spins, with VASP's own PAW files and energies of the elements. Our DFT code's values are in brackets.", "It has space group R-3, with a = 5.309 Å (5.301 Å), c = 17.313 Å (17.338 Å), and no atom shifted by more than 0.002 Å within the cell.", "Formation energy: −2.948 eV per atom (−2.936).", "Volume: 17.61 Å³ per atom (17.58).", "Gap: 3.49 eV (3.49)."], "run_times": {"this_calculation": ["The learned potential PET-OMat, finite-difference Hessian to precondition DFT's relaxation, 2 runs (8 atoms): 9 to 11 s each on 4 vCPUs (AMD EPYC)."]}}], "notes_on_the_results": {"notes": ["DFT reaches this structure both by itself and after a learned potential has taken the relaxation's first steps. Its relaxation looked for no distortion of lower symmetry, except any that an order of spins or orbitals brings. A separate calculation of its harmonic phonons, in the same method, gave an imaginary mode. That may mean that the crystal would distort at 0 K. These values are for the structure as given.", "Through its 6 F, Ga shares corners with 6 Nb. Through its 6 F, Nb shares corners with 6 Ga.", "No other structure of this formula was found to lie lower.", "No moments survive from a start with parallel spins.", "The band gap is direct, at the zone-boundary point k = (0.5, 0, 0.5). Here k is in the reciprocal axes of the conventional cell."]}, "run_times": {"relaxation_and_ground_state": ["Our DFT code, r²SCAN single point, 2 runs (8 atoms, spin-polarised): 7 s (81 k-points) and 8 s (4×4×4 k-mesh) on 4 vCPUs (AMD EPYC).", "Our DFT code, r²SCAN relaxation, 4 runs (8 atoms): from 5 s (50 k-points, 2 steps) to 11 s (50 k-points, 10 steps) on 4 vCPUs (AMD EPYC), summing to 34 s.", "Our DFT code, r²SCAN relaxation (8 atoms, 320 k-points, 2 steps): 6 s on 16 vCPUs (AMD EPYC).", "Our DFT code, r²SCAN single point with band energies, 2 runs (8 atoms, 81 k-points): 10 s (bands at 70 k-points) and 14 s (bands at 90 k-points) on 4 vCPUs (AMD EPYC).", "Together these used 6.5 vCPU-minutes."]}}